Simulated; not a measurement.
{"fragment": "CH3CH2CH2C", "formula": "C4H7", "face": "Al₃Ti(110)", "about": "Part of a network of reactions for the thermal atomic layer deposition of Al3Ti on itself. The slab was cut from the crystal at rev-vdW-DF2's lattice (a = 3.833, c = 8.610 Å), and is 8.1 Å thick, with its lowest 57% of atoms held and Al outermost. In rev-vdW-DF2 it had the lowest surface energy of 23 endings of 9 low-index faces that aren't polar, each in its smallest cell, at chemical potentials midway between those of the film's equilibria with its two neighbouring solids. In rev-vdW-DF2's tests of this slab with Cl, CO and an adatom, a finer k-mesh than the energies' moved an energy of adsorption by up to 0.03 eV (1.9%), a wider cell (where the site was the same) by 0.007 eV (0.5%), and more held layers by 0.07 eV (4.5%), where the percentages are of those energies' mean size.", "method": "Plane-wave PAW DFT. rev-vdW-DF2 made the structures and vibrations, from starts that learned potentials proposed, and r²SCAN+rVV10, optB88-vdW and RPBE are single points on those structures. optB88-vdW is close kin to rev-vdW-DF2, so their agreement shows little, and RPBE has no dispersion, so it binds large fragments too weakly. A star marks what is adsorbed. Each fragment is alone in its cell on a clean face, where a film that grows is crowded and rough. Energies are electronic, with no zero-point energy unless they say so. The slab is Al66Ti18, with its lowest 48 atoms held, in a cell of 1.40 nm² by 27.5 Å, with a dipole correction. Its k-mesh is 2×2 shifted for structures and 3×3 shifted for energies, which are extrapolated from a Gaussian smearing of 0.2 eV. Each energy had a search for lower electronic states. rev-vdW-DF2's also tested for a magnet, and the other methods have spin only where it found one. Free molecules and solids were relaxed in rev-vdW-DF2 too, in cells and meshes of their own, and each method has one cutoff for them and the slab. Atoms count as bonded within 1.22 times the sum of their covalent radii plus 0.1 Å, and hollows of different stacking aren't told apart. Wavenumbers are with the slab held still, so by the reduced mass the stretch of a bond to one of its atoms is too low, by up to about half where that atom is much the lighter.", "search": "The learned potential PET-MAD relaxed 112 starts, which were made by docking it at random sites. It then tried 64 changes to the lowest. Another learned potential relaxed 144 more starts. DFT relaxed 5 of the proposed structures.", "known_errors": ["Against 9 binding energies of H, O and small molecules on Ru, Rh and Ir, derived from measurements, the mean absolute error was 0.33 eV (29% of the mean size) in rev-vdW-DF2, 0.49 (43%) in r²SCAN+rVV10, 0.33 (29%) in optB88-vdW and 0.29 (25%) in RPBE. In rev-vdW-DF2, all of them were too strong. RPBE's error is mostly that of NH₃ and two alkanes, which it binds too weakly or not at all. In rev-vdW-DF2, 7 differences between them of over 0.2 eV (0.61 on average) were 25% off, and 100% had the right sign. So rev-vdW-DF2 missed our pass mark (0.2 eV and 25%, with differences under 50% off and 85% right in sign). Trends between faces are barely tested. No measured case had a halogen, a precursor or a large ligand, or was on Mo or a compound.", "A random 75 early fragments were searched again, about three times as hard and from another seed. In rev-vdW-DF2 that found a state over 0.1 eV lower (3% of a mean formation energy) in 6 of them, by at most 0.8 eV. The larger ones among them had had about 50 to 65 starts on PET-MAD, where later ones have 112."], "first_starts_that_became_something_else_on_PET-MAD": {"CH3CH2CHCH*": 2}, "formation_energy_eV": {"reaction": "4 CH4(g) → CH3CH2CH2C* + 4.5 H2(g)", "rev-vdW-DF2": 3.01, "r²SCAN+rVV10": 3.46, "optB88-vdW": 2.91, "RPBE": 4.23, "range": "1.32 eV, 39% of their mean size (0.55 eV without RPBE)", "signs": "agree"}, "in_rev-vdW-DF2": {"bonded": "C to 2 Al and 1 Ti", "bonds_to_the_slab_Å": {"C1–Al(s)": [2.0, 2.0], "C1–Ti(s)": [2.08]}, "own_bonds_Å": {"C1–C2": 1.53, "C2–C5": 1.54, "C5–C8": 1.53}, "bader_charge_e": -1.76, "bader_charges_e": {"C1": -1.75, "C2": 0.06, "C5": 0.05, "C8": 0.02}, "work_function_eV": {"clean": 4.3, "with_it": 4.12}, "d_band_centre_of_the_bonded_atoms_when_clean_eV": 1.23, "largest_move_of_a_slab_atom_Å": 0.21, "wavenumbers_cm-1": "32 70 94 141 196 261 334 376 430 526 749 821 848 966 1034 1052 1062 1198 1231 1280 1318 1355 1393 1422 1438 1446 2844 2870 2895 2911 2939 2970 2999", "poses_and_their_eV_above_it_on_the_structures_mesh": [["C to 2 Al and 1 Ti", 0.0], ["C to 2 Al and 1 Ti", 0.03], ["C to 2 Al and 1 Ti", 0.08], ["C to 3 Al and 1 Ti", 0.16]], "structure_Å": "C1 0.00 0.00 0.71; C2 0.02 0.49 2.16; H3 0.77 1.31 2.24; H4 -0.95 0.97 2.39; C5 0.33 -0.55 3.24; H6 0.42 -0.02 4.21; H7 1.33 -0.99 3.04; C8 -0.70 -1.67 3.38; H9 -1.71 -1.26 3.53; H10 -0.47 -2.33 4.22; H11 -0.74 -2.31 2.48; Ti(s) 0.00 1.01 -1.10; Al(s) -1.44 -1.23 0.08; Al(s) 1.45 -1.23 0.08"}, "run_times": ["a search for a fragment's poses with the learned potential PET-MAD (95 atoms): 565 s on 16 vCPUs (AMD EPYC).", "relaxations with a learned potential, and not DFT (95 atoms): 23 s on one shared H100.", "rev-vdW-DF2 relaxation of a slab, 6 runs (84 to 95 atoms): 22 to 195 s each on 16 vCPUs (AMD EPYC, Intel Xeon).", "rev-vdW-DF2 single point on a slab, with a search for lower electronic states, 3 runs (84 to 95 atoms): 15 to 1,361 s each on 16 vCPUs (AMD EPYC, Intel Xeon).", "r²SCAN+rVV10 single point on a slab, with a search for lower electronic states, 2 runs (84 to 95 atoms): 85 to 98 s each on 16 vCPUs (AMD EPYC).", "optB88-vdW single point on a slab, with a search for lower electronic states, 2 runs (84 to 95 atoms): 29 to 39 s each on 16 vCPUs (AMD EPYC).", "RPBE single point on a slab, with a search for lower electronic states, 2 runs (84 to 95 atoms): 21 to 69 s each on 16 vCPUs (AMD EPYC, Intel Xeon).", "rev-vdW-DF2 force constants of an adsorbate by finite differences in the DFT code, 2 runs (95 atoms): 425 to 552 s each on 16 vCPUs (AMD EPYC)."]}